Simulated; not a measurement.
{"formula": "AgCuGa2Se4", "space_group": "I-4", "property": "point defect", "of": {"defect": "Ga on Cu's site"}, "method": {"name": "HSE06 supercell at one k-point, with the atoms held where r²SCAN left them after a search in PBEsol, and corrected for its size", "program": "VASP 6.6.1, with our DFT code for the band gap and the permittivities, and pydefect 0.10.1 for the correction"}, "notes": ["Charges from +2 to 0 were calculated, in a supercell of 48 atoms whose images lie 10.7 Å apart. There, at one mean-value k-point, away from Γ, VASP relaxed twelve defect structures with PBEsol, and then, with r²SCAN, the best at each charge that the defect held. A relaxation stops, often at its first step in the second functional, once it is predicted to gain under 4 meV more in the first or 8 meV in the second, and that gain is counted. One that runs out of steps may have up to 50 meV left. The size correction (after Kumagai and Oba) uses a static permittivity of 11.4 to 11.9 by axis.", "Only the nearest neighbours are listed, so longer bonds may be left out.", "The remaining notes are on the crystal's structure and ground state.", "r²SCAN puts Cu's and Ag's filled d levels too high, so such a compound's gap is typically 0.6 to 1.1 eV too narrow, and can close."], "caution": "Some of these results are doubtful; see the notes after them.", "values": {"host_band_gap_eV": 1.31, "stable_charges": [2, 0], "further_charges_may_be_stable": true, "transition_levels": [{"charges": "+2/0", "above_valence_band_eV": 1.12, "below_conduction_band_eV": 0.18}]}, "structure": {"cell": {"a": 5.785, "c": 11.144}, "sites": [["Ag", "2a", 0, 0, 0], ["Cu", "2c", 0, 0.5, 0.25], ["Ga", "2b", 0, 0, 0.5], ["Ga", "2d", 0, 0.5, 0.75], ["Se", "8g", 0.2352, 0.2361, 0.3682]], "relaxed_in": "r²SCAN", "starting_structure": "a calculated one from the Materials Project"}, "ground_state": {"method": "r²SCAN", "program": "our DFT code", "energy_above_hull_meV_per_atom": 11, "magnetic_order": "none"}, "notes_on_the_results": {"notes": ["VASP then ran HSE06 on three of the defect's structures and on the perfect cell, with the atoms held. Those are the states that were stable in r²SCAN or might become so, and the hybrid hasn't tested any other charge. The valence-band top is the perfect cell's highest level, moved by r²SCAN's step from its k-point to the true top, and the gap of 1.3 eV is HSE06's by our DFT code.", "As the Fermi level rises through the gap, the defect's charge goes from +2 to 0. (+2/0) lies 1.12 eV above the valence-band top and 0.18 eV below the conduction-band bottom. It takes more than one electron at once, but there the charge +1 lies 0.02 eV higher, so near that a negative U isn't shown. No negative state was found to be stable in the gap.", "Counting from the valence-band top, the study from r²SCAN's energies, in the same gap, has (+2/0) at 1.06 eV.", "At a charge of +2, it has 4 Se at 2.45 Å, where Cu had 4 Se at 2.43 Å. At a charge of 0, it has 3 Se at 2.63 to 2.70 Å, 1 Ag at 2.73 Å and 2 Ga at 2.97 to 3.10 Å, where Cu had 4 Se at 2.43 Å (of which 1 Se is now 3.93 Å away), and lies 1.6 Å off the site.", "No run was made at a negative charge, since the search stops where PBEsol shows no level of the defect's own for more electrons, so such a state isn't ruled out."], "on_the_method": {"known_error": "This sort of defect wasn't checked systematically, but donors' levels deeper than 0.1 eV were 0.3 eV from measured ones on average, and anion vacancies' 0.5 eV."}}, "run_times": {"this_property": ["Our DFT code, r²SCAN single point (8 atoms, 4×4×4 k-mesh): 13 s on 4 vCPUs (Intel Xeon).", "Our DFT code, HSE06 single point with band energies (8 atoms, 75 k-points, bands at 1 k-point): 63 s on 16 vCPUs (Intel Xeon).", "Our DFT code, r²SCAN single point with band energies (8 atoms, 5×5×5 k-mesh, bands at 4 k-points): 13 s on 4 vCPUs (Intel Xeon).", "Our DFT code, r²SCAN DFPT Γ-point phonons, permittivity and Born charges with their ground state (8 atoms, 200 k-points, further k-points of its own for the field's response): 2.5 min on 16 vCPUs (AMD EPYC).", "pydefect, finite-size charge corrections, 15 runs: 2 to 3 s each on 4 vCPUs, summing to 32 s.", "Its runs, timed or not, include those on the perfect crystal, and the semilocal search for the defect's structures."]}}